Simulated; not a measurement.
{"formula": "Ba6Sb2AsN", "space_group": "P2_1/c", "property": "orbital make-up of the electronic states", "method": {"name": "r²SCAN+rVV10, with Löwdin's projections of the states", "program": "our DFT code", "known_error": "In our tests on 61 crystals, our DFT code and VASP agreed within 0.05 eV on a centre and 1 point on a share nine times in ten, but another choice of orbitals often changes a share by 10 to 60% of itself, and typically moves a centre by 0.1 eV, or by 0.3 for an early metal's d and 0.7 for a metal's p."}, "notes": ["Our DFT code projects the states on free atoms' orbitals, made orthogonal by Löwdin's method, and our own script averages over energy, so counts and shares are approximate.", "A shell's centre is the mean energy of the middle 80% of its filled states, over all its element's atoms, and its marks are the means around their 10% and 90% points. Its count includes its share of the bonds, so a formally empty shell has one too.", "What a shell has below the lowest energy that is counted, as in the 2s bands of N, O and F, is left out, so its count can be short.", "Energies are from the valence-band top, and states are counted down to −12 eV, or −17 for Ba 5p, Sb 5s and As 4s. A shell may have gaps between its marks, so its centre is a mean and needn't be a level. Weight in a distant band can pull a mark far out, and the centre too.", "The shares of the highest filled and the lowest empty state are means over any states that are degenerate with them. Those within 0.3 eV can differ, since a flatter band nearby can outweigh that state.", "The rest of the states lies in shells that aren't named, such as most elements' outer s, or in no orbital, as between the atoms. Most metals' empty p shells aren't projected on, so their neighbours' counts and shares take in part of that weight.", "The empty d shell of Ba is projected on for the shares, and not for the counts.", "The d shell of Ba is wide enough to take in part of the neighbours' states, so its weight in the filled states can be too high.", "These states are calculated without spin–orbit coupling, which would split Ba 5p and Sb 5p.", "The remaining notes are on the crystal's structure and ground state.", "Without spin–orbit coupling, a narrow gap in r²SCAN+rVV10 of a compound of Sb, Te, Hg or Tl can be too wide as well as too narrow."], "structure": {"cell": {"a": 7.94, "b": 8.379, "c": 13.939, "beta": 124.43}, "sites": [["Ba", "4e", 0.1788, 0.0312, 0.2678], ["Ba", "4e", 0.2589, 0.6818, 0.0454], ["Ba", "4e", 0.3707, 0.2134, 0.0492], ["Sb", "4e", 0.2698, 0.0632, 0.7503], ["As", "2a", 0, 0, 0], ["N", "2d", 0.5, 0, 0.5]], "relaxed_in": "r²SCAN+rVV10", "starting_structure": "a calculated one from the Alexandria database"}, "values": {"filled_shells": {"Ba 5p": {"electrons_per_atom": 6.0, "centre_eV": -13.38, "lower_mark_eV": -13.8, "upper_mark_eV": -12.8}, "Sb 5s": {"electrons_per_atom": 1.8, "centre_eV": -8.01, "lower_mark_eV": -8.1, "upper_mark_eV": -7.9}, "Sb 5p": {"electrons_per_atom": 4.8, "centre_eV": -1.2, "lower_mark_eV": -1.8, "upper_mark_eV": -0.8}, "As 4s": {"electrons_per_atom": 1.8, "centre_eV": -8.71, "lower_mark_eV": -10.6, "upper_mark_eV": -8.6}, "As 4p": {"electrons_per_atom": 4.9, "centre_eV": -0.8, "lower_mark_eV": -1.7, "upper_mark_eV": -0.2}, "N 2p": {"electrons_per_atom": 4.8, "centre_eV": -0.9, "lower_mark_eV": -1.6, "upper_mark_eV": -0.3}}, "shares_within_0.3_eV_of_the_valence_band_top_percent": {"As 4p": 39, "N 2p": 31, "Ba 5d": 17, "Sb 5p": 5, "the rest": 7}, "shares_within_0.3_eV_of_the_conduction_band_bottom_percent": {"Ba 5d": 85, "Sb 5p": 2, "Sb 5s": 2, "N 2p": 1, "the rest": 10}, "shares_of_the_highest_filled_state_percent": {"N 2p": 42, "As 4p": 42, "Ba 5d": 6, "Sb 5p": 1, "the rest": 9}, "shares_of_the_lowest_empty_state_percent": {"Ba 5d": 78, "Sb 5p": 4, "Sb 5s": 3, "the rest": 15}}, "ground_state": {"method": "r²SCAN+rVV10", "program": "our DFT code", "energy_above_hull_meV_per_atom": 82, "magnetic_order": "none"}, "notes_on_the_results": {"notes": ["The highest energy at which Ba 5p holds most of the states is −12.90 eV, and the next band begins 1.70 eV above that."]}, "run_times": {"this_property": ["Our DFT code, r²SCAN+rVV10 single point with density of states, 2 runs (20 atoms, 48 k-points, 245-point k-mesh for the density of states): 81 to 94 s each on 16 vCPUs (AMD EPYC).", "Of these, the runs added for the analysis of the shells (methods run: r²SCAN+rVV10) used 22 vCPU-minutes.", "Of these, the runs added for the analysis of the band edges (methods run: r²SCAN+rVV10) used 25 vCPU-minutes.", "A calculation may also rest on runs that weren't added for it."]}}